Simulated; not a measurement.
{"formula": "WFe2P12", "space_group": "Pbcn", "property": "dilute substitutional solute", "of": {"solute": "Cu"}, "method": {"name": "r²SCAN supercell, relaxed in a fixed cell and corrected for its strain", "program": "dft", "known_error": "In pure non-magnetic metals, plain r²SCAN missed 22 measured heats of solution by 0.13 eV on average and up to 0.5, 32 changes of volume by 0.6 Å³ and up to 3.8, with transition metals' the worst, and 18 bindings with a vacancy by 0.07 eV and up to 0.2, and all three heats at saturation were 0.3 to 0.7 eV too high; no compound was checked."}, "notes": ["One atom of Cu took the place of one of Fe or P or W in a supercell of 120 atoms that repeats every 11.4 Å, and the atoms were relaxed in the fixed cell. Each of eight unlike sites was calculated.", "An element's sites are numbered in the order in which the structure lists them.", "The values leave out spin–orbit coupling."], "caution": "Some of these results are doubtful; see the notes after them.", "structure": {"cell": {"a": 13.729, "b": 5.677, "c": 11.093}, "sites": [["W", "4c", 0, 0.0999, 0.25], ["Fe", "8d", 0.1505, 0.396, 0.5416], ["P", "8d", 0.0081, 0.246, 0.6016], ["P", "8d", 0.0872, 0.4375, 0.3556], ["P", "8d", 0.0916, 0.2353, 0.0611], ["P", "8d", 0.1685, 0.017, 0.8046], ["P", "8d", 0.1894, 0.3812, 0.7293], ["P", "8d", 0.2024, 0.0312, 0.5003]], "relaxed_in": "r²SCAN", "starting_structure": "a calculated one from the Materials Project"}, "values": {"replaces": "Fe", "heat_of_solution_from_its_element_eV": 0.45, "chemical_potential_of_the_replaced_atom_for_that_heat_from_its_element_eV": -1.81, "heat_of_solution_at_saturation_eV": 1.16, "change_of_volume_Å3_per_solute_atom": 6.8}, "ground_state": {"method": "r²SCAN", "program": "dft", "energy_above_hull_meV_per_atom": 0, "magnetic_order": "none"}, "notes_on_the_results": {"notes": ["Its heat of solution on Fe is 0.45 eV, counted from fcc Cu (space group Fm-3m). That is for the growth of the host that favours the solute most, with a chemical potential, counted from the element at 0 K, of −1.81 eV for Fe, in equilibrium with elemental P and solid WP₄ (structure by analogy). The heat would be 2.04 eV on P4, 2.35 eV on P3, 2.36 eV on P2, 2.37 eV on W, 2.38 eV on P5, 2.57 eV on P1 and 3.31 eV on P6, in the growth that favours each. So those differences needn't be site preferences. The Cu prefers the site of Fe to that of P4 by 1.74 eV where the host is grown poorest in Fe, the site of Fe to that of P4 by 0.96 eV where it is poorest in P, and the site of Fe to that of P4 by 1.70 eV where it is poorest in W. At saturation the heat on Fe is 1.16 eV, with chemical potentials, counted from the elements at 0 K, of −0.58 eV for Cu and −1.68 eV for Fe, in equilibrium with solid WP₄ (structure by analogy), solid Cu₂P₇ from the Materials Project and solid CuP₁₀ from the Materials Project. That heat depends on how stable solid WP₄ really is, for which only a predicted structure was used. The higher the heat at saturation, the less dissolves.", "With the Cu on Fe, relaxing moves the nearest atoms: 6 P by 0.13 Å outwards on average. The Cu ends 0.05 Å off the site, and as nearest neighbours has 6 P at 2.31 to 2.41 Å. By the cell's stress and the host's bulk modulus, each atom of Cu would swell the crystal by 6.8 Å³, or 47% of a mean atom's volume. The Cu has next to no moment.", "On P4 the Cu would change the volume by +1.9 Å³, and has 4 P at 2.23 to 2.56 Å and 1 W at 2.58 Å. On P3 it would change the volume by +1.9 Å³, and has 3 P at 2.26 to 2.57 Å, 1 W at 2.52 Å and 1 Fe at 2.69 Å. On P2 it would change the volume by +1.9 Å³, and has 3 P at 2.26 to 2.63 Å, 1 W at 2.54 Å and 1 Fe at 2.59 Å. On W it would change the volume by +6.8 Å³, and has 8 P at 2.40 to 2.93 Å.", "No site between the atoms was calculated. Each cell was relaxed again after the Cu had been pushed 0.3 Å off its place, so that no symmetry could hold it. That gained no more than 0.02 eV. A lower form may still have been missed. Zero-point motion and the entropy of vibrations are left out.", "Only the neutral solute was calculated. The host's bands only touch or overlap slightly, so the real crystal may have a gap, and a charged solute may then cost less.", "The remaining notes are on the crystal's structure and ground state.", "The ground state's bands, in r²SCAN, touch or overlap only slightly, and that functional can close a real gap."]}, "run_times": {"this_property": ["Choice of a supercell, 2 runs: 1 to 2 s each on 16 vCPUs (Intel Xeon).", "r²SCAN single point, 18 runs: from 29 s (60 atoms, 180 k-points) to 15 min (120 atoms, 90 k-points) on 16 vCPUs, summing to 99 min.", "r²SCAN single point (120 atoms, 90 k-points, spin-polarised): 13 min on 32 vCPUs (Intel Xeon).", "r²SCAN relaxation in a fixed cell, 25 runs (120 atoms, 12 k-points): from 55 s (7 steps) to 5.9 min (8 steps) on 16 vCPUs, summing to 71 min.", "Together these used 52 vCPU-hours.", "Its runs, timed or not, include those on the perfect crystal, but not any shared ones behind its elements' energies and its competing phases."]}}